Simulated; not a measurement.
{"formula": "CuP2", "space_group": "P2_1/c", "property": "elastic stiffness", "method": {"name": "r²SCAN, from the stresses under strains of about 1% with the atoms relaxed, at 0 K", "program": "dft", "known_error": "In our tests of r²SCAN on semiconductors and insulators without moments, the bulk modulus was typically 6% from the measured one (167 crystals), and the shear modulus 4%, mostly too high (57)."}, "notes": ["The constants are the independent ones, in Voigt's notation, with x along a and y in the plane of a and b.", "The first three moduli are a polycrystal's, as Hill's means of Reuss's and Voigt's bounds, and they give the sound speeds and the Debye temperature. The hydrostatic bulk modulus is a single crystal's, in the limit of zero pressure. The minimum conductivity is Cahill's estimate of what vibrations alone would carry in the same solid fully disordered, at high temperature, and isn't the crystal's.", "An elastically stable crystal can still have unstable vibrations."], "values": {"bulk_modulus_GPa": 99.2, "shear_modulus_GPa": 58.7, "young_modulus_GPa": 147, "poisson_ratio": 0.25, "elastically_stable": true, "elastic_constants_GPa": {"C11": 176, "C12": 66.8, "C13": 74.5, "C22": 165, "C23": 66.0, "C33": 143, "C44": 76.5, "C55": 81.4, "C66": 58.3, "C15": 8.2, "C25": -10.8, "C35": -15.7, "C46": -14.0}, "density_g_per_cm3": 4.35, "hydrostatic_bulk_modulus_GPa": 98.4, "bulk_modulus_bounds_GPa": [98.4, 99.9], "shear_modulus_bounds_GPa": [55.7, 61.7], "universal_anisotropy_index": 0.56, "bulk_over_shear_modulus": 1.69, "young_moduli_along_x_y_z_GPa": [126, 127, 98.5], "linear_compressibilities_along_x_y_z_per_TPa": [2.56, 3.41, 4.19], "longitudinal_sound_speed_km_per_s": 6.39, "transverse_sound_speed_km_per_s": 3.68, "mean_sound_speed_km_per_s": 4.08, "debye_temperature_K": 482, "minimum_lattice_thermal_conductivity_W_per_m_K": 1.2}, "measured": ["Measured: density 4.2 g/cm³ (CuP2 type, 298 K)."], "structure": {"cell": {"a": 5.769, "b": 4.792, "c": 7.507, "beta": 112.52}, "sites": [["Cu", "4e", 0.1459, 0.0399, 0.42], ["P", "4e", 0.2448, 0.7202, 0.6996], ["P", "4e", 0.4072, 0.1164, 0.0807]], "relaxed_in": "r²SCAN", "starting_structure": "a measured one from the Crystallography Open Database"}, "ground_state": {"method": "r²SCAN", "program": "dft", "energy_above_hull_meV_per_atom": 0, "magnetic_order": "none"}, "notes_on_the_results": {"notes": ["The remaining notes are on the crystal's structure and ground state.", "At its size, the gap in r²SCAN is typically 20 to 40% too narrow, by our tests, and can be under half the real one."]}, "run_times": {"this_property": ["r²SCAN relaxation in a fixed cell for the elastic constants, 9 runs (12 atoms, 100 k-points): from 22 s (5 steps) to 46 s (6 steps) on 16 vCPUs, summing to 4.8 min."]}}